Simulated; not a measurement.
{"formula": "RbCuO2", "space_group": "Cmcm", "property": "relaxed structure and formation energy", "method": {"name": "r²SCAN", "program": "dft", "known_error": "On oxides and halides in our tests, it missed measured formation enthalpies by 0.07 eV per atom and volumes by 1% on average. Its competing phases and elements may have used any of our builds. Put on one zero, their energies agreed within 0.13 meV per atom in nine of ten, but about one magnetic run in fifty ended in another state."}, "notes": ["A learned potential took the relaxation's first steps, and DFT finished it. No distortion of lower symmetry was looked for, except any that an order of spins or orbitals brings, so the crystal may be unstable against one.", "The hull is built from a list of measured and predicted phases of these elements, in the same method. Most of those were relaxed by a learned potential and then loosely by DFT, which in a few left the potential's cell as it was.", "In our tests the cohesive energies of 22 transition metals missed by 0.4 eV per atom on average, and a compound carries its elements' errors in proportion.", "The formation energy is relative to bcc Rb, fcc Cu and O₂ molecules.", "In our tests on oxides and fluorides of Cu or Ag that is beyond divalent, the gap in r²SCAN was typically 45 to 65% narrower than HSE06's, which may itself be too wide."], "values": {"formation_energy_eV_per_atom": -1.139, "energy_above_hull_meV_per_atom": 0, "cohesive_energy_eV_per_atom": 3.72, "band_gap_eV": 1.32, "gap_is_direct": false, "least_direct_gap_eV": 1.74, "density_g_per_cm3": 3.87, "volume_Å3_per_atom": 19.43, "magnetic_order": "none", "dimensions_of_bonding": 3, "is_polar": false, "nearest_neighbours_Å": {"Cu–O": 1.82, "Rb–O": 2.81}, "neighbours": {"Rb": "6 O (2 at 2.81 and 4 at 2.96 Å)", "Cu": "4 O at 1.82 Å [CuO₄ square, angles 84 to 98°]", "O": "2 Cu at 1.82 Å (96° apart) and 3 Rb (1 at 2.81 and 2 at 2.96 Å)"}, "shortest_distances_of_other_pairs_Å": {"Cu–Cu": 2.7, "Rb–Cu": 3.34, "Rb–Rb": 3.89}, "lowest_mixture_of_other_formulas": [{"formula": "Rb4Cu3O6", "space_group": "C2/m", "share_of_atoms": 0.65, "formation_energy_eV_per_atom": -1.178, "structure_is_by_analogy": true}, {"formula": "CuO", "space_group": "C2/c", "share_of_atoms": 0.2, "formation_energy_eV_per_atom": -0.771, "structure_is_from": "the Materials Project"}, {"formula": "RbO2", "space_group": "Immm", "share_of_atoms": 0.15, "formation_energy_eV_per_atom": -0.936, "structure_is_by_analogy": true}], "energy_above_that_mixture_meV_per_atom": -79}, "measured": ["Measured at an unlisted temperature: a = 4.780 Å, b = 12.020 Å and c = 5.430 Å (Hestermann and Hoppe, Zeitschrift für anorganische und allgemeine Chemie 367, 249, 1969; COD 1527506). The relaxed volume is 0.4% smaller. In the measured cell, the relaxed fractional coordinates put every atom within 0.03 Å of its measured place.", "Measured: volume 19.50 Å³/atom (diffraction)."], "structure": {"cell": {"a": 4.84, "b": 11.878, "c": 5.407}, "sites": [["Rb", "4c", 0, 0.1915, 0.25], ["Cu", "4c", 0, 0.498, 0.25], ["O", "8f", 0, 0.3976, -0.0038]], "relaxed_in": "r²SCAN", "before_relaxation": {"source": "a measured one from the Crystallography Open Database", "space_group": "Cmcm", "cell": {"a": 4.78, "b": 12.02, "c": 5.43}, "sites": [["Rb", "4c", 0, 0.192, 0.25], ["Cu", "4c", 0, 0.5, 0.25], ["O", "8f", 0, 0.396, 0]]}}, "notes_on_the_results": {"notes": ["Through its 4 O, Cu shares edges with 2 Cu. That count leaves out Rb.", "Learned potentials relaxed some other structures of this formula and put them higher, and DFT didn't calculate them. The nearest is in space group C2/m, and is estimated to lie about 130 meV per atom higher.", "The relaxed crystal is itself among the listed phases, one from the Materials Project, and the Materials Project or the COD lists a sample in its space group.", "No moments survive from a start with parallel spins.", "The band gap is indirect, from a point near k = (0.4, 0, 0) to the zone-boundary point k = (0, 1, 0.5). The least direct gap lies at a point near k = (0, 0.91, 0.36). Here k is in the reciprocal axes of the conventional cell."]}, "run_times": {"relaxation_and_ground_state": ["r²SCAN single point, 2 runs (8 atoms): 8 s (72 k-points, spin-polarised) and 10 s (300 k-points) on 4 vCPUs (AMD EPYC).", "r²SCAN relaxation (8 atoms, 72 k-points, 6 steps): 8 s on 4 vCPUs (AMD EPYC).", "r²SCAN single point with band energies, 2 runs (8 atoms, 72 k-points): 8 s (bands at 32 k-points) and 10 s (bands at 83 k-points) on 4 vCPUs (AMD EPYC).", "Together these used 2.9 vCPU-minutes."]}}